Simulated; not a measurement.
{"formula": "Ba2PdSn3", "space_group": "Fmmm", "property": "Mössbauer parameters", "of": {"nucleus": "119Sn"}, "method": {"name": "r²SCAN", "program": "dft", "known_error": "In our tests its isomer shifts missed 27 measured ones by 0.12 mm/s on average, and its splittings were typically a quarter off, and too large for tin(II)."}, "notes": ["The parameters are for atoms at rest. Velocities are for the γ ray of 23.87 keV. The splitting has the sign of eQVzz, for the excited level's tabulated quadrupole moment Q of −132 mb (Stone, IAEA, INDC(NDS)-0833, 2021). A site's number counts its element's sites in the structure's order.", "The isomer shift is against CaSnO₃ or SnO₂, from the density at the nucleus by a straight line that is fitted to the measured shifts of 27 sites. How well it ranks similar crystals hasn't been tested.", "Spin–orbit coupling is left out, which can move the gradients at and beside Sn. In our tests it moved some heavy elements' by next to nothing, and Bi's in Bi₂Se₃ by over half."], "values": {"sites": {"Sn1": {"isomer_shift_mm_per_s": 2.01, "quadrupole_splitting_mm_per_s": -0.82, "Vzz_1e21_V_per_m2": 9.84, "asymmetry": 0.15, "Vzz_axis": "along a"}, "Sn2": {"isomer_shift_mm_per_s": 2.02, "quadrupole_splitting_mm_per_s": -0.78, "Vzz_1e21_V_per_m2": 9.2, "asymmetry": 0.33, "Vzz_axis": "at 89° to its shortest bond (to Pd)"}}, "mean_isomer_shift_mm_per_s": 2.02}, "structure": {"cell": {"a": 9.529, "b": 10.122, "c": 16.521}, "sites": [["Ba", "8f", 0.25, 0.25, 0.25], ["Ba", "8h", 0, 0.2491, 0], ["Pd", "8i", 0, 0, 0.167], ["Sn", "8i", 0, 0, 0.3268], ["Sn", "16n", 0.2403, 0, 0.0866]], "relaxed_in": "r²SCAN", "starting_structure": "a calculated one from the Alexandria database"}, "ground_state": {"method": "r²SCAN", "program": "dft", "energy_above_hull_meV_per_atom": 24, "magnetic_order": "none"}, "notes_on_the_results": {"notes": ["By Löwdin's projections, Sn1's valence shell holds 1.39 s and 2.86 p electrons, of which the p orbital along the axis of Vzz holds 0.82 electrons, and the two across it 1.02 each on average; Sn2's valence shell holds 1.38 s and 2.85 p electrons, of which the p orbital along the axis of Vzz holds 0.82 electrons, and the two across it 1.01 each on average. These counts move charge from anions to cations, so they compare only between sites with like neighbours, and to about 0.03 electron. In our tests an imbalance of under 0.2 electron followed the gradient poorly. In a few test crystals an s electron was worth about +3.6 mm/s of shift, and a p electron −0.4."]}, "run_times": {"this_property": ["r²SCAN single point with electric field gradients, 2 runs (12 atoms): 12 s (243 k-points) and 22 s (512 k-points) on 16 vCPUs (AMD EPYC).", "r²SCAN single point (12 atoms, 243 k-points): 15 s on 16 vCPUs (AMD EPYC).", "Together these used 13 vCPU-minutes."]}}